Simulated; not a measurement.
{"material": "amorphous Tm₀.₆Ga₀.₄O₁.₅ on InGaAs₂", "family": "amorphous insulators on silicon, germanium and other cubic channels", "design": {"channel": "InGaAs2", "host": "Tm", "guest": "Ga", "share": 0.4, "nitrogen": 0}, "what": "one periodic stack of amorphous Tm₀.₆Ga₀.₄O₁.₅ and InGaAs₂(001), with two interfaces", "formula": "Ga48In24Tm36As40O102", "method": "A stack is periodic, with two abrupt interfaces on InGaAs₂(001), and has no native oxide, interlayer, hydrogen or fixed charge. Both of the channel's faces end in Ga and In. The insulator has just enough extra anions to take the electrons of the faces' cut bonds. The channel is an unstrained, ordered cell of eight atoms, and not a random alloy. The insulator was melted and quenched between the faces by the learned potential PET-MAD, with every mass set to 25 u, under restraints that keep the channel whole, its back bonds free of anions, the anions apart and the film unpolarised. Then r²SCAN relaxed it for up to about eight steps at one k-point, with the channel's inner planes held, and lined up the two sides by the potentials at their atoms. The insulator's edges are medians over 6 cells of the glass alone, which PET-MAD quenched and r²SCAN relaxed. They are from PBE0 with 1/ε∞ of exact exchange, in one snapshot of PET-MAD's zero-point and 300 K vibrations. The channel's edges are HSE06's at r²SCAN's lattice, with the valence edge raised as spin–orbit coupling raises r²SCAN's. The code is our DFT code, but for the channel's lattice and spin–orbit shift and the glass's ε∞, which are VASP's.", "check_against_measurements": {"summary": "This method failed its check, against internal photoemission from one group on 12 channels and photoemission from seven groups on silicon. Between channels, a change in the insulator's conduction edge over the channel's valence edge was 0.68 eV off (root mean square), where 0.5 was allowed and predicting no change gives 0.70. A change of insulator was 0.69 eV off for electrons, against 0.64, and 0.87 for holes, against 0.92. Without silica, both were about twice as far off as predicting no change. Against internal photoemission, the conduction edges of insulators other than silica lay 0.5 eV too low on silicon, on average, and 0.5 eV too high on germanium. Barriers for holes were 0.7 eV too high on average, and Al₂O₃'s and HfO₂'s on silicon 0.9 to 2.3 eV too high. Nine of the alloy channels weren't compared, SiGe among them. The channel's gap, which the barrier for electrons subtracts, is unchecked, as are the density, the permittivity and the bonds.", "properties": {}}, "known_limit": "Where our DFT code holds a lanthanide's 4f shell in the core, it uses pslibrary's PAW files with an added f projector. That projector was set by agreement with VASP, so a repeat in VASP isn't wholly independent.", "caveats": ["The potential feels no long-range field, and it sets where the ions near the interface end up, and so the interface's dipole. Melting eight pairs again in r²SCAN moved their mean barriers by up to 0.7 eV, and the standard errors leave that out.", "A stack has a gap if r²SCAN gives it over 0.3 eV at its one k-point. The others are averaged in, and the mean is unsound if they are the majority.", "The learned potential treated Tm as Lu. DFT has Tm with its 4f shell in the core, so the edges leave out any 4f levels.", "By our own rule, a cell is partly crystallised if its cations' strongest Bragg peak is over half a perfect crystal's. Glassy ones have 0.15 to 0.4 of it, and some lie between.", "The hybrid's gaps of these glasses can miss those of real films by about 2 eV either way. Silica's is 9.9 eV against a measured 8.9 (Afanas'ev and Stesmans, 2000)."], "this_stack": {"electron_barrier_ev": 2.051, "hole_barrier_ev": 2.666, "r2scan_gap_at_one_k_point_ev": 1.377}, "mean_of_all_stacks": {"electron_barrier_ev": 2.121, "hole_barrier_ev": 2.596, "percent_with_a_gap": 100.0}, "partly_crystallised": false, "strongest_bragg_peak_of_the_cations": 0.186, "mean_atom_of_the_channel_faces": {"bonds_to_insulator_anions": 2.062, "bonds_to_insulator_cations": 0.062, "bonds_along_the_face": 0.0, "share_with_under_four_bonds": 0.0}, "largest_force_left_ev_angstrom": 0.113, "quench_ps": 13.8, "structure_from_learned_potential": {"lattice_angstrom": [[11.782, 0.0, 0.0], [0.0, 11.782, 0.0], [0.0, 0.0, 32.928]], "sites_fractional": [["Ga", 0.974, 0.9746, 0.454], ["In", 0.283, 0.3034, 0.4432], ["Ga", 0.9916, 0.483, 0.4321], ["In", 0.2761, 0.7966, 0.4393], ["Ga", 0.499, 0.0012, 0.445], ["In", 0.7674, 0.2806, 0.4387], ["Ga", 0.4738, 0.5452, 0.4798], ["In", 0.7571, 0.7655, 0.4469], ["As", 0.1242, 0.3728, 0.394], ["As", 0.3874, 0.1383, 0.4039], ["As", 0.1041, 0.8821, 0.4021], ["As", 0.4017, 0.6337, 0.409], ["As", 0.5985, 0.389, 0.4087], ["As", 0.893, 0.1243, 0.4064], ["As", 0.6147, 0.8759, 0.4003], ["As", 0.8803, 0.6322, 0.4004], ["Ga", 0.0005, 0.2447, 0.3561], ["In", 0.2508, 0.0087, 0.359], ["Ga", 0.0011, 0.7514, 0.3563], ["In", 0.2638, 0.5137, 0.3581], ["Ga", 0.5076, 0.2555, 0.3586], ["In", 0.7533, 0.0038, 0.359], ["Ga", 0.5047, 0.752, 0.3573], ["In", 0.742, 0.4964, 0.3592], ["As", 0.1151, 0.125, 0.3131], ["As", 0.385, 0.375, 0.3131], ["As", 0.1151, 0.625, 0.3131], ["As", 0.385, 0.875, 0.3131], ["As", 0.6151, 0.125, 0.3131], ["As", 0.885, 0.375, 0.3131], ["As", 0.6151, 0.625, 0.3131], ["As", 0.885, 0.875, 0.3131], ["Ga", 0.0, 0.0, 0.2683], ["In", 0.25, 0.25, 0.2683], ["Ga", 0.0, 0.5, 0.2683], ["In", 0.25, 0.75, 0.2683], ["Ga", 0.5, 0.0, 0.2683], ["In", 0.75, 0.25, 0.2683], ["Ga", 0.5, 0.5, 0.2683], ["In", 0.75, 0.75, 0.2683], ["As", 0.1151, 0.375, 0.2236], ["As", 0.385, 0.125, 0.2236], ["As", 0.1151, 0.875, 0.2236], ["As", 0.385, 0.625, 0.2236], ["As", 0.6151, 0.375, 0.2236], ["As", 0.885, 0.125, 0.2236], ["As", 0.6151, 0.875, 0.2236], ["As", 0.885, 0.625, 0.2236], ["Ga", 0.0, 0.25, 0.1789], ["In", 0.25, 0.0, 0.1789], ["Ga", 0.0, 0.75, 0.1789], ["In", 0.25, 0.5, 0.1789], ["Ga", 0.5, 0.25, 0.1789], ["In", 0.75, 0.0, 0.1789], ["Ga", 0.5, 0.75, 0.1789], ["In", 0.75, 0.5, 0.1789], ["As", 0.1151, 0.125, 0.1342], ["As", 0.385, 0.375, 0.1342], ["As", 0.1151, 0.625, 0.1342], ["As", 0.385, 0.875, 0.1342], ["As", 0.6151, 0.125, 0.1342], ["As", 0.885, 0.375, 0.1342], ["As", 0.6151, 0.625, 0.1342], ["As", 0.885, 0.875, 0.1342], ["Ga", 0.0057, 0.9976, 0.0866], ["In", 0.2492, 0.2488, 0.0896], ["Ga", 0.0053, 0.4949, 0.0897], ["In", 0.2593, 0.7412, 0.0864], ["Ga", 0.5098, 0.9875, 0.0941], ["In", 0.763, 0.241, 0.089], ["Ga", 0.5022, 0.5011, 0.0895], ["In", 0.7604, 0.7417, 0.0895], ["As", 0.1229, 0.3778, 0.0427], ["As", 0.3837, 0.1009, 0.0531], ["As", 0.1259, 0.8674, 0.039], ["As", 0.4003, 0.6181, 0.0373], ["As", 0.6283, 0.3807, 0.0498], ["As", 0.8979, 0.1236, 0.0387], ["As", 0.6226, 0.8685, 0.0487], ["As", 0.8909, 0.6121, 0.043], ["Ga", 0.9996, 0.2729, 0.9945], ["In", 0.3041, 0.9544, 0.9998], ["Ga", 0.0251, 0.7166, 0.9998], ["In", 0.2511, 0.5025, 0.9936], ["Ga", 0.5172, 0.2259, 0.0225], ["In", 0.7221, 0.0213, 0.0057], ["Ga", 0.532, 0.7442, 0.995], ["In", 0.7646, 0.4811, 0.9957], ["O", 0.3806, 0.8809, 0.6983], ["O", 0.1618, 0.498, 0.7076], ["O", 0.2478, 0.9254, 0.5549], ["Tm", 0.113, 0.1439, 0.5339], ["O", 0.4655, 0.2748, 0.5311], ["Ga", 0.2585, 0.8823, 0.7356], ["O", 0.1989, 0.1682, 0.6599], ["Tm", 0.9102, 0.9636, 0.5849], ["O", 0.7642, 0.1252, 0.7457], ["Ga", 0.7598, 0.9362, 0.8306], ["Tm", 0.3202, 0.7638, 0.6474], ["O", 0.0493, 0.4534, 0.8037], ["O", 0.1163, 0.0579, 0.879], ["Ga", 0.9745, 0.6692, 0.5735], ["O", 0.7857, 0.3434, 0.5345], ["Ga", 0.5276, 0.8376, 0.7144], ["O", 0.816, 0.3907, 0.8397], ["O", 0.6029, 0.072, 0.4757], ["O", 0.0832, 0.5589, 0.5567], ["O", 0.4173, 0.9947, 0.6189], ["O", 0.2879, 0.4486, 0.5575], ["O", 0.7056, 0.9361, 0.949], ["O", 0.2559, 0.636, 0.8837], ["Tm", 0.4702, 0.1128, 0.5651], ["O", 0.9837, 0.2062, 0.779], ["O", 0.4264, 0.2787, 0.9806], ["O", 0.8752, 0.0767, 0.5271], ["O", 0.5127, 0.7226, 0.9205], ["O", 0.6444, 0.6721, 0.5911], ["Ga", 0.2348, 0.962, 0.8978], ["Tm", 0.918, 0.7476, 0.7679], ["O", 0.1799, 0.7557, 0.7151], ["O", 0.4432, 0.867, 0.9762], ["Tm", 0.2192, 0.5663, 0.5059], ["O", 0.8507, 0.9071, 0.8811], ["Tm", 0.0971, 0.6674, 0.9123], ["Ga", 0.4093, 0.6596, 0.8858], ["O", 0.2056, 0.7518, 0.4991], ["O", 0.6018, 0.239, 0.6973], ["O", 0.289, 0.8718, 0.7899], ["O", 0.3057, 0.6158, 0.7776], ["O", 0.3986, 0.6434, 0.5181], ["Tm", 0.0145, 0.2097, 0.6386], ["Tm", 0.5736, 0.2763, 0.9384], ["O", 0.4339, 0.7588, 0.5948], ["Tm", 0.232, 0.0207, 0.6133], ["O", 0.2615, 0.4033, 0.8499], ["O", 0.4947, 0.07, 0.8055], ["O", 0.1393, 0.631, 0.9737], ["O", 0.0664, 0.0764, 0.5934], ["O", 0.634, 0.1689, 0.9884], ["O", 0.9122, 0.9838, 0.804], ["Tm", 0.0178, 0.8001, 0.6725], ["Tm", 0.9431, 0.4406, 0.5217], ["O", 0.5282, 0.944, 0.5465], ["Tm", 0.2288, 0.7254, 0.8222], ["Ga", 0.2495, 0.6177, 0.7262], ["O", 0.3822, 0.6334, 0.6943], ["Tm", 0.8135, 0.2195, 0.8006], ["Ga", 0.7143, 0.6833, 0.8326], ["Tm", 0.5522, 0.1813, 0.8504], ["O", 0.5983, 0.7768, 0.6665], ["O", 0.6011, 0.9771, 0.7161], ["O", 0.1876, 0.2738, 0.7312], ["Ga", 0.4717, 0.6348, 0.787], ["O", 0.8449, 0.9043, 0.4717], ["O", 0.6578, 0.1574, 0.5593], ["O", 0.6644, 0.6692, 0.9718], ["O", 0.1078, 0.2131, 0.9575], ["Ga", 0.6334, 0.6373, 0.6443], ["O", 0.7614, 0.8043, 0.8014], ["Ga", 0.4823, 0.5156, 0.703], ["Ga", 0.6988, 0.1622, 0.6137], ["O", 0.423, 0.3908, 0.6769], ["Tm", 0.8462, 0.3441, 0.9046], ["Tm", 0.3908, 0.8329, 0.5313], ["O", 0.0487, 0.768, 0.813], ["O", 0.4182, 0.7172, 0.8345], ["O", 0.12, 0.3974, 0.6311], ["Tm", 0.7911, 0.7872, 0.9284], ["Tm", 0.4332, 0.5775, 0.579], ["O", 0.3926, 0.9034, 0.4701], ["Tm", 0.714, 0.9845, 0.5148], ["O", 0.9561, 0.3524, 0.6862], ["O", 0.3713, 0.9252, 0.8751], ["O", 0.6639, 0.0259, 0.6396], ["Ga", 0.1127, 0.4151, 0.8548], ["O", 0.8529, 0.5944, 0.5471], ["Tm", 0.7464, 0.0702, 0.9037], ["Tm", 0.0057, 0.5229, 0.6732], ["O", 0.5601, 0.0941, 0.9101], ["O", 0.0067, 0.8158, 0.5577], ["O", 0.7266, 0.0895, 0.8385], ["Tm", 0.4621, 0.896, 0.8167], ["Tm", 0.5957, 0.8708, 0.6015], ["O", 0.9572, 0.6527, 0.7134], ["Ga", 0.9202, 0.5053, 0.8299], ["Ga", 0.5598, 0.342, 0.6488], ["Ga", 0.6157, 0.5896, 0.9217], ["O", 0.9156, 0.1216, 0.687], ["O", 0.9535, 0.7459, 0.95], ["O", 0.1428, 0.8347, 0.8896], ["O", 0.2852, 0.0391, 0.9438], ["Ga", 0.3556, 0.4192, 0.8921], ["O", 0.5987, 0.589, 0.8207], ["O", 0.8156, 0.365, 0.7544], ["O", 0.8931, 0.1616, 0.9182], ["O", 0.4766, 0.5176, 0.8977], ["O", 0.8914, 0.3656, 0.9702], ["O", 0.2813, 0.1669, 0.5672], ["O", 0.5375, 0.4463, 0.6033], ["Ga", 0.8564, 0.2132, 0.5515], ["O", 0.2651, 0.4122, 0.9391], ["O", 0.749, 0.8989, 0.5706], ["O", 0.9174, 0.8874, 0.7245], ["O", 0.2791, 0.6018, 0.617], ["O", 0.591, 0.5181, 0.5206], ["O", 0.6727, 0.7467, 0.5017], ["O", 0.5227, 0.5087, 0.7558], ["O", 0.5141, 0.2074, 0.6202], ["Tm", 0.5711, 0.1416, 0.7523], ["O", 0.9929, 0.6533, 0.6286], ["Ga", 0.3158, 0.3027, 0.5376], ["O", 0.0805, 0.9916, 0.496], ["Ga", 0.1272, 0.865, 0.5262], ["O", 0.6254, 0.5198, 0.6774], ["Ga", 0.1795, 0.4999, 0.5958], ["O", 0.6958, 0.2529, 0.8926], ["O", 0.8892, 0.897, 0.6439], ["Tm", 0.6796, 0.4483, 0.7879], ["O", 0.8289, 0.5998, 0.8015], ["O", 0.0038, 0.284, 0.5506], ["Tm", 0.2472, 0.3535, 0.677], ["O", 0.426, 0.274, 0.8957], ["O", 0.6806, 0.4484, 0.9394], ["O", 0.0106, 0.5369, 0.8766], ["O", 0.887, 0.3947, 0.4613], ["O", 0.519, 0.776, 0.7648], ["O", 0.2101, 0.2636, 0.4984], ["O", 0.1737, 0.8677, 0.6423], ["Tm", 0.9819, 0.0493, 0.7482], ["Tm", 0.789, 0.2684, 0.7], ["O", 0.6226, 0.277, 0.7988], ["O", 0.1614, 0.0091, 0.7323], ["O", 0.3464, 0.4491, 0.4758], ["Ga", 0.0445, 0.1722, 0.9072], ["Ga", 0.2432, 0.134, 0.7154], ["Tm", 0.2946, 0.2276, 0.944], ["Tm", 0.787, 0.9814, 0.6887], ["Tm", 0.6134, 0.3514, 0.5544], ["Ga", 0.7011, 0.6358, 0.538], ["O", 0.7161, 0.3085, 0.6349], ["O", 0.396, 0.128, 0.7193], ["O", 0.0246, 0.3061, 0.8791], ["O", 0.0675, 0.5193, 0.4789], ["Tm", 0.4967, 0.0791, 0.6678], ["O", 0.7341, 0.6556, 0.8881], ["Tm", 0.514, 0.9192, 0.9158], ["O", 0.8589, 0.153, 0.6054], ["Tm", 0.0328, 0.3521, 0.7502], ["Tm", 0.0122, 0.9171, 0.851], ["O", 0.6165, 0.8915, 0.8597]]}, "structure_after_r2scan": {"lattice_angstrom": [[11.782, 0.0, 0.0], [0.0, 11.782, 0.0], [0.0, 0.0, 32.928]], "sites_fractional": [["Ga", 0.9614, 0.9797, 0.4516], ["In", 0.2776, 0.3039, 0.4442], ["Ga", 0.9897, 0.4837, 0.4288], ["In", 0.2635, 0.7984, 0.4397], ["Ga", 0.489, 0.9996, 0.446], ["In", 0.7498, 0.2832, 0.4503], ["Ga", 0.4586, 0.5527, 0.4789], ["In", 0.7546, 0.7556, 0.4432], ["As", 0.1228, 0.3692, 0.3931], ["As", 0.3832, 0.1389, 0.4044], ["As", 0.0975, 0.8861, 0.4007], ["As", 0.3928, 0.6387, 0.409], ["As", 0.5923, 0.3851, 0.4083], ["As", 0.8796, 0.1345, 0.4087], ["As", 0.6087, 0.8749, 0.4008], ["As", 0.8798, 0.6308, 0.3967], ["Ga", 0.9953, 0.242, 0.3569], ["In", 0.2498, 0.0079, 0.3593], ["Ga", 0.0017, 0.7528, 0.3553], ["In", 0.2616, 0.5114, 0.3584], ["Ga", 0.506, 0.2531, 0.3589], ["In", 0.7513, 0.0038, 0.3605], ["Ga", 0.502, 0.7509, 0.3573], ["In", 0.7379, 0.4898, 0.3598], ["As", 0.1151, 0.125, 0.3131], ["As", 0.385, 0.375, 0.3131], ["As", 0.1151, 0.625, 0.3131], ["As", 0.385, 0.875, 0.3131], ["As", 0.6151, 0.125, 0.3131], ["As", 0.885, 0.375, 0.3131], ["As", 0.6151, 0.625, 0.3131], ["As", 0.885, 0.875, 0.3131], ["Ga", 0.0, 0.0, 0.2683], ["In", 0.25, 0.25, 0.2683], ["Ga", 0.0, 0.5, 0.2683], ["In", 0.25, 0.75, 0.2683], ["Ga", 0.5, 0.0, 0.2683], ["In", 0.75, 0.25, 0.2683], ["Ga", 0.5, 0.5, 0.2683], ["In", 0.75, 0.75, 0.2683], ["As", 0.1151, 0.375, 0.2236], ["As", 0.385, 0.125, 0.2236], ["As", 0.1151, 0.875, 0.2236], ["As", 0.385, 0.625, 0.2236], ["As", 0.6151, 0.375, 0.2236], ["As", 0.885, 0.125, 0.2236], ["As", 0.6151, 0.875, 0.2236], ["As", 0.885, 0.625, 0.2236], ["Ga", 0.0, 0.25, 0.1789], ["In", 0.25, 0.0, 0.1789], ["Ga", 0.0, 0.75, 0.1789], ["In", 0.25, 0.5, 0.1789], ["Ga", 0.5, 0.25, 0.1789], ["In", 0.75, 0.0, 0.1789], ["Ga", 0.5, 0.75, 0.1789], ["In", 0.75, 0.5, 0.1789], ["As", 0.1151, 0.125, 0.1342], ["As", 0.385, 0.375, 0.1342], ["As", 0.1151, 0.625, 0.1342], ["As", 0.385, 0.875, 0.1342], ["As", 0.6151, 0.125, 0.1342], ["As", 0.885, 0.375, 0.1342], ["As", 0.6151, 0.625, 0.1342], ["As", 0.885, 0.875, 0.1342], ["Ga", 0.0023, 0.0001, 0.0866], ["In", 0.2469, 0.2509, 0.0894], ["Ga", 0.003, 0.4964, 0.0895], ["In", 0.2552, 0.744, 0.0864], ["Ga", 0.5062, 0.9902, 0.094], ["In", 0.7602, 0.2436, 0.0889], ["Ga", 0.4993, 0.5028, 0.0896], ["In", 0.7577, 0.7441, 0.0897], ["As", 0.1173, 0.3779, 0.0424], ["As", 0.3789, 0.1011, 0.0525], ["As", 0.1181, 0.8693, 0.0396], ["As", 0.3944, 0.6193, 0.0379], ["As", 0.6221, 0.3803, 0.0497], ["As", 0.8914, 0.1251, 0.038], ["As", 0.6189, 0.8715, 0.0491], ["As", 0.8839, 0.6121, 0.0432], ["Ga", 0.9894, 0.2769, 0.9943], ["In", 0.2943, 0.9547, 0.9999], ["Ga", 0.0155, 0.7191, 0.0004], ["In", 0.2421, 0.5055, 0.9938], ["Ga", 0.5097, 0.2275, 0.0214], ["In", 0.7107, 0.0276, 0.0051], ["Ga", 0.5243, 0.7494, 0.9973], ["In", 0.7558, 0.4823, 0.9959], ["O", 0.3595, 0.8828, 0.6971], ["O", 0.1419, 0.498, 0.7062], ["O", 0.2251, 0.9268, 0.5543], ["Tm", 0.0937, 0.1438, 0.5323], ["O", 0.4484, 0.2772, 0.5291], ["Ga", 0.2379, 0.8819, 0.7349], ["O", 0.178, 0.1673, 0.6595], ["Tm", 0.8908, 0.9632, 0.5853], ["O", 0.7432, 0.1261, 0.7458], ["Ga", 0.7371, 0.938, 0.8317], ["Tm", 0.2946, 0.7628, 0.6476], ["O", 0.0295, 0.4582, 0.8038], ["O", 0.0972, 0.0574, 0.8799], ["Ga", 0.9552, 0.6663, 0.5721], ["O", 0.7609, 0.325, 0.517], ["Ga", 0.5059, 0.8403, 0.7138], ["O", 0.7978, 0.3917, 0.8401], ["O", 0.5924, 0.0657, 0.4781], ["O", 0.0634, 0.5549, 0.5553], ["O", 0.4023, 0.0004, 0.6167], ["O", 0.2715, 0.4484, 0.5578], ["O", 0.6881, 0.9377, 0.9496], ["O", 0.2414, 0.6325, 0.8845], ["Tm", 0.4597, 0.1135, 0.5633], ["O", 0.9636, 0.2097, 0.7771], ["O", 0.4135, 0.2825, 0.9815], ["O", 0.8525, 0.0602, 0.5251], ["O", 0.4988, 0.7235, 0.9183], ["O", 0.6235, 0.6744, 0.5902], ["Ga", 0.2163, 0.9609, 0.8975], ["Tm", 0.8973, 0.7434, 0.7674], ["O", 0.1617, 0.755, 0.7128], ["O", 0.4311, 0.8649, 0.9764], ["Tm", 0.2043, 0.5656, 0.5061], ["O", 0.8292, 0.9086, 0.8816], ["Tm", 0.0829, 0.6672, 0.9132], ["Ga", 0.3951, 0.6575, 0.8848], ["O", 0.1902, 0.7522, 0.4985], ["O", 0.5822, 0.2418, 0.6964], ["O", 0.2687, 0.8703, 0.7889], ["O", 0.2844, 0.616, 0.7773], ["O", 0.3839, 0.6453, 0.5188], ["Tm", 0.9921, 0.2082, 0.6387], ["Tm", 0.5574, 0.2907, 0.938], ["O", 0.4124, 0.7602, 0.5958], ["Tm", 0.214, 0.0231, 0.6126], ["O", 0.2431, 0.4039, 0.8497], ["O", 0.4725, 0.0719, 0.805], ["O", 0.1298, 0.6343, 0.9747], ["O", 0.0488, 0.0791, 0.592], ["O", 0.6252, 0.175, 0.9856], ["O", 0.89, 0.001, 0.806], ["Tm", 0.9962, 0.801, 0.6725], ["Tm", 0.9265, 0.4382, 0.5171], ["O", 0.5128, 0.9404, 0.5458], ["Tm", 0.2075, 0.7268, 0.8227], ["Ga", 0.2296, 0.6167, 0.7259], ["O", 0.3621, 0.6333, 0.6936], ["Tm", 0.7953, 0.2143, 0.8018], ["Ga", 0.6932, 0.6892, 0.8332], ["Tm", 0.5294, 0.1815, 0.8509], ["O", 0.5841, 0.7807, 0.6668], ["O", 0.5776, 0.9807, 0.7156], ["O", 0.1663, 0.2748, 0.7306], ["Ga", 0.4517, 0.6357, 0.7867], ["O", 0.8395, 0.8951, 0.4665], ["O", 0.6477, 0.1706, 0.5595], ["O", 0.6516, 0.6755, 0.9715], ["O", 0.0941, 0.2152, 0.9569], ["Ga", 0.6167, 0.6419, 0.6439], ["O", 0.7463, 0.808, 0.8017], ["Ga", 0.4627, 0.516, 0.7027], ["Ga", 0.6826, 0.1686, 0.6146], ["O", 0.4047, 0.3942, 0.674], ["Tm", 0.8299, 0.3462, 0.9048], ["Tm", 0.37, 0.8337, 0.5326], ["O", 0.0274, 0.7748, 0.8114], ["O", 0.3968, 0.7178, 0.8338], ["O", 0.0994, 0.3945, 0.6298], ["Tm", 0.7763, 0.7881, 0.9304], ["Tm", 0.4141, 0.5789, 0.58], ["O", 0.3811, 0.9022, 0.4702], ["Tm", 0.7012, 0.9528, 0.511], ["O", 0.9374, 0.3512, 0.6857], ["O", 0.3523, 0.9254, 0.8741], ["O", 0.6456, 0.0307, 0.6392], ["Ga", 0.0944, 0.4181, 0.8546], ["O", 0.833, 0.5875, 0.5464], ["Tm", 0.7265, 0.0745, 0.9052], ["Tm", 0.9858, 0.5218, 0.6716], ["O", 0.5399, 0.0936, 0.9094], ["O", 0.9853, 0.8133, 0.5556], ["O", 0.7016, 0.0895, 0.8401], ["Tm", 0.4417, 0.8968, 0.8158], ["Tm", 0.5762, 0.8739, 0.6024], ["O", 0.9375, 0.6518, 0.712], ["Ga", 0.9, 0.5077, 0.8307], ["Ga", 0.545, 0.3478, 0.647], ["Ga", 0.6013, 0.5943, 0.9216], ["O", 0.8937, 0.1207, 0.6866], ["O", 0.9419, 0.7497, 0.9509], ["O", 0.1268, 0.8323, 0.8869], ["O", 0.2698, 0.0362, 0.9437], ["Ga", 0.3356, 0.4222, 0.8923], ["O", 0.5795, 0.5931, 0.8205], ["O", 0.7968, 0.3671, 0.7549], ["O", 0.8764, 0.1653, 0.9181], ["O", 0.4619, 0.5155, 0.8983], ["O", 0.8827, 0.3711, 0.9701], ["O", 0.2669, 0.166, 0.5665], ["O", 0.5243, 0.4469, 0.5999], ["Ga", 0.8237, 0.1995, 0.5464], ["O", 0.2488, 0.4128, 0.9398], ["O", 0.7304, 0.8937, 0.571], ["O", 0.8961, 0.8871, 0.7254], ["O", 0.2558, 0.6024, 0.6162], ["O", 0.5802, 0.5242, 0.517], ["O", 0.6735, 0.753, 0.5001], ["O", 0.5042, 0.5095, 0.7553], ["O", 0.5007, 0.2118, 0.6185], ["Tm", 0.5501, 0.1456, 0.7524], ["O", 0.9716, 0.6542, 0.6272], ["Ga", 0.2986, 0.3019, 0.5386], ["O", 0.0663, 0.9918, 0.494], ["Ga", 0.1068, 0.8645, 0.5249], ["O", 0.6036, 0.5216, 0.6755], ["Ga", 0.1592, 0.4978, 0.595], ["O", 0.6781, 0.2561, 0.8928], ["O", 0.8675, 0.8983, 0.6445], ["Tm", 0.662, 0.4487, 0.789], ["O", 0.8074, 0.6007, 0.8019], ["O", 0.9717, 0.2768, 0.544], ["Tm", 0.2283, 0.3526, 0.6764], ["O", 0.4076, 0.2772, 0.8963], ["O", 0.6701, 0.454, 0.9394], ["O", 0.9931, 0.5396, 0.8769], ["O", 0.8768, 0.4056, 0.4554], ["O", 0.4983, 0.7767, 0.7638], ["O", 0.1954, 0.2665, 0.4981], ["O", 0.1504, 0.8697, 0.6408], ["Tm", 0.9613, 0.0511, 0.7479], ["Tm", 0.77, 0.2694, 0.7012], ["O", 0.6052, 0.2764, 0.7992], ["O", 0.1406, 0.0084, 0.7314], ["O", 0.3334, 0.4546, 0.4745], ["Ga", 0.028, 0.1751, 0.9073], ["Ga", 0.2218, 0.1349, 0.7156], ["Tm", 0.2812, 0.2272, 0.9452], ["Tm", 0.7633, 0.9805, 0.6897], ["Tm", 0.5965, 0.3546, 0.5496], ["Ga", 0.6849, 0.6405, 0.5376], ["O", 0.7034, 0.3143, 0.6357], ["O", 0.3751, 0.1339, 0.7183], ["O", 0.0074, 0.3072, 0.8782], ["O", 0.057, 0.5178, 0.4773], ["Tm", 0.4776, 0.0852, 0.667], ["O", 0.7201, 0.6587, 0.8881], ["Tm", 0.4955, 0.9187, 0.9154], ["O", 0.8406, 0.1527, 0.6027], ["Tm", 0.0121, 0.3569, 0.7499], ["Tm", 0.9897, 0.9207, 0.851], ["O", 0.595, 0.8871, 0.8582]]}, "definitions": "The barrier for holes is the channel's valence edge less the insulator's, and that for electrons is the insulator's conduction edge less the channel's. By our own rule, the glass's valence edge passes over one filled level for every 20 anions, which in oxides usually puts it 0.2 to 0.7 eV under the highest, and with nitrogen can put it further. Its conduction edge passes over up to as many empty levels that are spread over fewer than ten atoms.", "run_times": ["r²SCAN and HSE06 on the channel's crystal in our DFT code (8 atoms): 279 s on 16 vCPUs (AMD EPYC).", "melt, quench and vibrations of the glass with PET-MAD, 6 runs (105 atoms): 3,991 to 8,669 s each on 4 vCPUs (AMD EPYC).", "r²SCAN relaxation of the glass in our DFT code, 6 runs (105 atoms): 223 to 891 s each on 16 vCPUs (AMD EPYC, Intel Xeon).", "levels of the glass in our DFT code, once with HSE06 and twice with dielectric-dependent PBE0, 6 runs (105 atoms): 265 to 707 s each on 16 vCPUs (AMD EPYC, Intel Xeon).", "melt and quench of the insulator on the channel with PET-MAD, 10 runs (250 atoms): 590 to 1,364 s each on 16 vCPUs (AMD EPYC, Intel Xeon).", "r²SCAN relaxation of the stack in our DFT code, 10 runs (250 atoms): 371 to 1,033 s each on 16 vCPUs (AMD EPYC, Intel Xeon)."]}